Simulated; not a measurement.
{"formula": "C8H6Cd2I4N4", "space_group": "P2_1/c", "property": "electric field gradients and quadrupole couplings", "method": {"name": "r²SCAN+rVV10", "program": "dft", "known_error": "In our tests on 74 crystals, 83 quadrupole couplings of various elements lay typically 10% from the measured ones, and within 25% four times in five, though small ones can be far off."}, "notes": ["The gradients are for atoms at rest. Vzz is the tensor's principal value of largest size. A coupling is the size of eQVzz/h, for the isotope's tabulated quadrupole moment Q (Stone, IAEA, INDC(NDS)-0833, 2021). A site's number counts its element's sites in the structure's order.", "Spin–orbit coupling is left out, which can move the gradients at and beside I. In our tests it moved some heavy elements' by next to nothing, and Bi's in Bi₂Se₃ by over half.", "Our tests had no ²H, and no ¹⁴N in a molecule. Where water or a CH₃, NH₃ or NH₄ group turns, a measured coupling is an average, and can be far smaller.", "The remaining notes are on the crystal's structure and ground state.", "The gap in r²SCAN+rVV10 is typically 20 to 30% too narrow, by our tests.", "With spin–orbit coupling a gap in r²SCAN+rVV10 is usually too narrow, so it needn't be nearer the real one than the gap without."], "caution": "The crystal's structure or ground state is in some doubt; see the notes after the results.", "structure": {"cell": {"a": 7.889, "b": 14.292, "c": 7.687, "beta": 115.89}, "sites": [["Cd", "4e", 0.0275, 0.263, 0.4162], ["C", "4e", 0.3228, 0.5926, 0.8556], ["C", "4e", 0.3673, 0.6466, 0.2019], ["C", "4e", 0.4513, 0.5409, 0.014], ["C", "4e", 0.4786, 0.5727, 0.1943], ["N", "4e", 0.22, 0.662, 0.8726], ["N", "4e", 0.237, 0.687, 0.0459], ["H", "4e", 0.2978, 0.5779, 0.7082], ["H", "4e", 0.3796, 0.6726, 0.3392], ["H", "4e", 0.4206, 0.0421, 0.1716], ["I", "4e", 0.0012, 0.0965, 0.1764], ["I", "4e", 0.2872, 0.158, 0.7736]], "relaxed_in": "r²SCAN+rVV10", "starting_structure": "a measured one from the Crystallography Open Database"}, "values": {"sites": {"Cd": {"Vzz_1e21_V_per_m2": -2.22, "asymmetry": 0.5}, "C1": {"Vzz_1e21_V_per_m2": 3.35, "asymmetry": 0.67}, "C2": {"Vzz_1e21_V_per_m2": 3.43, "asymmetry": 0.67}, "C3": {"Vzz_1e21_V_per_m2": 3.08, "asymmetry": 0.4}, "C4": {"Vzz_1e21_V_per_m2": 3.88, "asymmetry": 0.04}, "N1": {"Vzz_1e21_V_per_m2": -8.73, "asymmetry": 0.22, "isotope": "14N", "quadrupole_coupling_size_MHz": 4.32, "highest_NQR_line_MHz": 3.47}, "N2": {"Vzz_1e21_V_per_m2": -9.21, "asymmetry": 0.17, "isotope": "14N", "quadrupole_coupling_size_MHz": 4.55, "highest_NQR_line_MHz": 3.61}, "H1": {"Vzz_1e21_V_per_m2": 2.74, "asymmetry": 0.1, "isotope": "2H", "quadrupole_coupling_size_MHz": 0.189, "highest_NQR_line_MHz": 0.146}, "H2": {"Vzz_1e21_V_per_m2": 2.76, "asymmetry": 0.08, "isotope": "2H", "quadrupole_coupling_size_MHz": 0.191, "highest_NQR_line_MHz": 0.147}, "H3": {"Vzz_1e21_V_per_m2": 2.82, "asymmetry": 0.06, "isotope": "2H", "quadrupole_coupling_size_MHz": 0.195, "highest_NQR_line_MHz": 0.149}, "I1": {"Vzz_1e21_V_per_m2": -23.3, "asymmetry": 0.2, "Vzz_axis": "at 42° to the line to its nearest atom, an H", "isotope": "127I", "quadrupole_coupling_size_MHz": 388, "highest_NQR_line_MHz": 115}, "I2": {"Vzz_1e21_V_per_m2": -27.2, "asymmetry": 0.23, "Vzz_axis": "at 88° to its shortest bond (to Cd)", "isotope": "127I", "quadrupole_coupling_size_MHz": 452, "highest_NQR_line_MHz": 134}}}, "ground_state": {"method": "r²SCAN+rVV10", "program": "dft", "energy_above_hull_meV_per_atom": 257, "magnetic_order": "none"}, "notes_on_the_results": {"notes": ["By Löwdin's projections, I1's p orbital along the axis of Vzz holds 1.94 electrons, and the two across it 1.82 each on average; I2's p orbital along the axis of Vzz holds 1.97 electrons, and the two across it 1.83 each on average. These counts move charge from anions to cations, so they compare only between sites with like neighbours, and to about 0.03 electron. In our tests an imbalance of under 0.2 electron followed the gradient poorly.", "The remaining notes are on the crystal's structure and ground state.", "The ground state's band edges weren't searched for again with spin–orbit coupling, so its gap with that may be too wide."]}, "run_times": {"this_property": ["r²SCAN+rVV10 single point with electric field gradients (48 atoms, 60 k-points): 35 s on 16 vCPUs (AMD EPYC).", "r²SCAN+rVV10 single point (48 atoms, 60 k-points): 50 s on 16 vCPUs (AMD EPYC).", "Together these used 23 vCPU-minutes."]}}